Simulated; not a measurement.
{"formula": "C8H3BrO4Zn", "space_group": "P2_1/c", "property": "band gap under pressure", "method": {"name": "r²SCAN+rVV10, from cells of slightly less and more volume with the shape and atoms relaxed, at 0 K", "program": "dft", "known_error": "In our tests of r²SCAN on nine mostly stiff crystals without moments, the gap's dE/d ln V was on average 1.0 eV from the measured one and its dE/dP 7 meV per GPa, though a soft crystal's error per GPa can be many times that."}, "notes": ["The remaining notes are on the crystal's structure and ground state.", "The gap in r²SCAN+rVV10 is typically 20 to 30% too narrow, by our tests."], "caution": "The crystal's structure or ground state is in some doubt; see the notes after the results.", "values": {"gap_slope_with_pressure_meV_per_GPa": -172, "gap_slope_with_log_volume_eV": 2.47, "least_direct_gap_slope_with_log_volume_eV": 2.15, "hydrostatic_bulk_modulus_GPa": 14.4}, "structure": {"cell": {"a": 4.65, "b": 15.316, "c": 11.474, "beta": 96.25}, "sites": [["Zn", "4e", 0.2085, 0.1003, 0.0133], ["H", "4e", 0.073, 0.692, 0.7732], ["H", "4e", 0.124, 0.0481, 0.4866], ["H", "4e", 0.3186, 0.5171, 0.1791], ["C", "4e", 0.2186, 0.542, 0.6776], ["C", "4e", 0.2533, 0.6613, 0.8248], ["C", "4e", 0.258, 0.7105, 0.4553], ["C", "4e", 0.2937, 0.08, 0.5427], ["C", "4e", 0.36, 0.5829, 0.7864], ["C", "4e", 0.3737, 0.702, 0.9273], ["C", "4e", 0.405, 0.1578, 0.5044], ["C", "4e", 0.4052, 0.0434, 0.6483], ["O", "4e", 0.0065, 0.1972, 0.0794], ["O", "4e", 0.03, 0.0695, 0.8608], ["O", "4e", 0.3536, 0.0189, 0.1332], ["O", "4e", 0.4164, 0.6539, 0.5095], ["Br", "4e", 0.2626, 0.1929, 0.3506]], "relaxed_in": "r²SCAN+rVV10", "starting_structure": "a measured one from the Crystallography Open Database"}, "ground_state": {"method": "r²SCAN+rVV10", "program": "dft", "energy_above_hull_meV_per_atom": 231, "band_gap_eV": 3.46, "magnetic_order": "none"}, "notes_on_the_results": {"notes": ["With 2% less and more volume (steps of 0.02 in ln V), and the shape and atoms relaxed, the pressure changes by +0.32 and −0.26 GPa, which is a bulk modulus of 14.4 GPa. Each 1% of volume changes a by 0.26%, b by 0.10% and c by 0.68%, and the angles too.", "The r²SCAN+rVV10 gap changes by −49 meV when squeezed and by +50 meV when stretched, so dE/d ln V is 2.47 eV and dE/dP is −172.1 meV per GPa.", "The least direct gap changes by −43 meV when squeezed and by +43 meV when stretched, so its dE/d ln V is 2.15 eV and its dE/dP is −149.4 meV per GPa.", "The remaining notes are on the crystal's structure and ground state.", "Its volume ends 6% smaller than in the measured structure from which it began."]}, "run_times": {"this_property": ["r²SCAN+rVV10 relaxation in a fixed cell, 9 runs (68 atoms, 56 k-points): from 50 s (3 steps) to 2.0 min (8 steps) on 16 vCPUs (Intel Xeon), summing to 12 min.", "r²SCAN+rVV10 single point with band energies, 3 runs (68 atoms, 12 k-points): from 35 s (bands at 47 k-points) to 77 s (bands at 44 k-points) on 16 vCPUs (Intel Xeon), summing to 2.5 min.", "Together these used 3.8 vCPU-hours."]}}